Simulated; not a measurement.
{"material": "amorphous SiO₂/largely crystalline HfO₂ with an oxide layer of 50% Dy and 50% La, at 3.6×10¹⁴ cations/cm²", "family": "thinner and thicker dipole layers between amorphous silica and largely crystalline hafnia", "design": {"dopant": "La", "codopant": "Dy", "share": 50, "cations": 4}, "added_cations_1e14_per_cm2": {"Dy": 1.81, "La": 1.81}, "method": "Learned potentials made this structure. NEP89 quenched the two films, and PET-MAD relaxed them, and then, with every mass set to 25 u, melted the middle of the stack at 5000 K, held it at 3200 K for 4.5 ps, cooled it to 1400 K in 9 ps and then to 100 K, and relaxed it. r²SCAN in our DFT code at 500 eV (PAW, Γ point, dipole correction) then relaxed it for up to 12 steps, towards 0.12 eV/Å. Atoms tagged 0 stayed where the potentials put them, and those tagged 2 moved as one body. The undoped stacks' and crystalline oxides' values were calculated beforehand in our DFT code, with the same PAW files. A threshold shift is the vacuum step of a blank, which is the same stack with a layer of HfO₂, less this stack's. The learned potential is poor for open 4f shells, so it melted Y in place of Dy, and only the DFT relaxation tells the two apart. There Dy is trivalent, with its 4f electrons held in the core, so their levels are left out of the gap. The blank's layer has as many cations as this one. What HSE06 adds to the blank is taken from a blank with eight. No cell was tested for whether bonds still join the silica to the hafnia.", "check_against_measurements": "At this dose the method failed its check. With La, Al and Y, mean shifts from the blank were 0.165 V off, where predicting no shift gives 0.166, though the three came out in the measured order. From the stack with no layer, which wasn't the check's zero, they were 0.05 V off. The measured values were interpolated or scaled from other doses, and the other elements and quantities are unchecked at this one. Measured with Dy alone, in other stacks: about −0.25 V from a 1 nm cap, of which an unknown share reached the interface (Van Elshocht et al., Journal of Vacuum Science and Technology B 27, 209, 2009). Measured with La alone, in other stacks: −55 mV for each 10¹⁴/cm² (Suarez-Segovia et al., IEEE Electron Device Letters), and −0.35 V from a cap of unknown dose (Sato et al., VLSI Symposium 2008).", "limits": "There is no silicon channel, gate metal or fixed charge, and the layer was put at the interface by hand. The potentials have no explicit long-range electrostatics. PET-MAD's energies favour large dipoles more than r²SCAN's do, so it probably exaggerates differences between layers. The slab's free faces can set its gap. The melt's height is fixed by an assumed volume for each oxide, which the added thickness mostly repeats.", "note": "This is one small glass. Its step scatters from glass to glass by 0.6 to 1.2 V, depending on the layer, so only the mean of many is a prediction. A state's shares are as our DFT code divides it among the atoms, and another division would give other shares.", "caution": "Some of these results are doubtful; see the notes after them.", "zero_of_the_shifts": "The blank only adds HfO₂ to HfO₂, which should shift nothing, yet its vacuum step lies 0.21 ± 0.05 V from that of the stack with no layer, for an unknown cause. So the zero of these shifts is unsure by about that much, and those from the blank were mostly more negative than the measured ones.", "threshold_shift_of_all_cells_V": {"mean": -0.312, "standard_error": 0.072, "cells": 128, "mean_from_the_stack_with_no_layer": -0.099}, "r2SCAN": {"vacuum_step_hafnia_less_silica_eV": -1.832, "slab_gap_eV": 3.728, "highest_filled_state_shares": {"O": 0.94, "Si": 0.03, "Hf": 0.01, "La": 0.0, "Dy": 0.01}, "lowest_empty_state_shares": {"O": 0.4, "Si": 0.0, "Hf": 0.6, "La": 0.0, "Dy": 0.0}, "threshold_shift_V": 0.477, "largest_force_left_eV_per_angstrom": 0.07, "dopants": {"Dy": {"effective_coordination_number": 4.48, "oxygen_bond_angstrom": 2.209, "share_of_its_oxygens_on_Si": 0.73, "share_of_its_oxygens_on_Hf": 0.27}, "La": {"effective_coordination_number": 5.04, "oxygen_bond_angstrom": 2.389, "share_of_its_oxygens_on_Si": 0.36, "share_of_its_oxygens_on_Hf": 0.82}}, "Si_O_Si_bridges": 42, "oxygens_on_one_Si": 12, "O_O_bonds": 0}, "structure_from_the_learned_potentials": {"cell_angstrom": [10.5, 10.5, 28.0], "elements": "O O O O O O Si Si O Si Si O Si Si O O O Si O O O O O Si O Si O O O O O O Si O O Si Si Si O Si O O O O Si O O O Si O O Si Si Si O Si O O O Si O Si O O O Si O O O Si O O O Hf O Hf O O Hf O O O O O Hf Hf O O O O O O Hf O Hf O O O O Hf O O O O O O Hf Hf Hf Hf O O Hf O O O Hf Hf O O O Hf O O O Hf Hf Hf O Hf O O O Hf Hf O O Hf O O O O O Hf O O La O O Dy La Dy O O", "tags": "0100101101011100000011111000011001011101100101010000111000100011111111112112211222121222121121121111222111121211222221222121222221211211121121111111111111", "positions_angstrom": [[6.141, 8.973, 7.357], [0.001, 3.661, 12.011], [9.391, 1.949, 9.117], [10.166, 5.298, 6.311], [0.694, 7.8, 10.03], [6.963, 2.756, 8.47], [8.382, 3.164, 9.158], [0.241, 9.162, 13.855], [1.742, 6.793, 5.539], [4.215, 9.214, 10.698], [8.683, 5.002, 6.917], [8.754, 0.307, 11.19], [8.914, 3.394, 12.15], [2.575, 0.326, 12.802], [5.403, 3.307, 6.512], [3.148, 7.397, 7.716], [1.824, 9.548, 8.04], [3.17, 6.574, 6.311], [3.683, 3.306, 8.49], [4.172, 9.455, 9.106], [5.804, 9.15, 11.024], [8.802, 2.086, 13.021], [9.372, 6.201, 11.396], [3.578, 3.643, 10.074], [3.547, 7.777, 11.095], [0.199, 6.823, 6.062], [8.494, 9.266, 6.633], [4.538, 7.1, 5.583], [6.724, 8.22, 5.062], [4.943, 3.298, 10.814], [2.454, 3.628, 13.146], [7.877, 6.436, 6.696], [0.592, 8.653, 8.627], [2.14, 3.11, 10.574], [10.077, 9.801, 9.111], [9.016, 0.379, 9.617], [0.236, 7.059, 11.408], [6.289, 8.188, 12.256], [7.638, 0.006, 8.871], [6.721, 4.345, 14.173], [5.152, 8.476, 13.378], [3.407, 5.007, 6.563], [8.854, 4.558, 8.491], [3.339, 10.343, 11.433], [5.357, 8.448, 6.0], [7.9, 4.417, 12.96], [4.016, 9.436, 6.342], [1.526, 6.168, 11.797], [8.147, 7.855, 5.851], [7.968, 3.675, 6.232], [6.979, 1.038, 6.524], [7.304, 10.127, 7.345], [3.732, 4.382, 13.772], [3.105, 6.32, 11.558], [6.961, 0.381, 13.322], [4.506, 4.257, 7.478], [0.11, 7.644, 7.463], [5.345, 5.358, 8.392], [3.78, 5.862, 12.996], [3.329, 9.028, 7.791], [9.567, 7.525, 5.083], [6.842, 2.643, 6.86], [8.089, 3.52, 10.719], [9.63, 10.293, 13.634], [3.628, 0.922, 13.82], [8.446, 0.5, 12.799], [3.567, 5.304, 10.388], [1.727, 9.57, 13.401], [6.397, 6.632, 11.741], [1.479, 2.95, 12.033], [10.382, 7.92, 12.806], [1.39, 1.387, 12.372], [10.346, 3.616, 22.936], [3.284, 9.625, 17.38], [10.002, 7.567, 18.187], [10.344, 10.306, 21.411], [5.095, 9.188, 21.123], [6.764, 5.938, 14.463], [5.255, 6.567, 18.861], [5.094, 6.466, 20.924], [5.095, 3.936, 21.114], [6.843, 3.617, 22.934], [1.759, 2.928, 16.959], [8.594, 9.191, 21.118], [5.0, 1.562, 18.774], [6.844, 5.055, 21.404], [10.347, 6.422, 22.876], [10.342, 1.173, 22.888], [6.747, 0.068, 19.318], [1.594, 9.186, 21.119], [10.378, 5.289, 19.34], [3.349, 5.584, 19.13], [1.594, 7.714, 22.508], [5.139, 0.268, 17.167], [3.257, 4.139, 17.362], [8.595, 3.941, 21.122], [1.853, 8.361, 18.056], [1.534, 0.262, 17.172], [3.416, 0.186, 19.217], [8.506, 6.542, 13.229], [5.102, 1.215, 20.927], [8.594, 6.468, 20.921], [3.342, 8.862, 22.938], [6.441, 8.737, 15.789], [0.152, 8.784, 15.431], [8.582, 10.182, 17.38], [6.701, 4.004, 17.304], [1.594, 2.467, 22.512], [6.65, 9.304, 17.597], [5.094, 7.715, 22.511], [8.496, 5.027, 17.267], [3.485, 4.707, 15.32], [10.347, 5.053, 21.405], [3.345, 6.42, 22.88], [1.599, 6.463, 20.922], [10.343, 8.863, 22.935], [3.344, 10.3, 21.41], [0.03, 9.332, 17.333], [6.844, 6.423, 22.879], [6.845, 8.864, 22.937], [8.596, 1.221, 20.927], [1.461, 1.68, 18.619], [1.596, 3.934, 21.118], [6.794, 5.156, 19.283], [3.346, 3.614, 22.935], [3.346, 5.052, 21.405], [8.594, 7.718, 22.506], [5.096, 2.469, 22.509], [3.347, 1.172, 22.879], [8.644, 1.163, 18.834], [1.591, 1.214, 20.93], [5.256, 5.516, 17.171], [1.648, 5.561, 17.118], [6.845, 10.306, 21.412], [8.623, 6.251, 18.808], [4.703, 8.26, 18.04], [4.938, 2.955, 17.214], [8.595, 2.468, 22.513], [7.105, 7.622, 18.624], [10.401, 0.009, 19.26], [6.849, 1.174, 22.887], [3.236, 2.744, 19.013], [7.215, 3.469, 15.425], [1.402, 6.557, 18.766], [7.762, 8.371, 12.903], [5.275, 3.828, 13.625], [4.733, 7.116, 15.189], [10.07, 2.432, 18.311], [7.054, 2.454, 18.524], [6.108, 5.036, 10.342], [10.409, 4.339, 16.087], [5.332, 10.391, 14.586], [9.73, 5.78, 14.572], [3.622, 9.056, 15.572]]}, "structure_after_r2SCAN": {"cell_angstrom": [10.5, 10.5, 28.0], "elements": "O O O O O O Si Si O Si Si O Si Si O O O Si O O O O O Si O Si O O O O O O Si O O Si Si Si O Si O O O O Si O O O Si O O Si Si Si O Si O O O Si O Si O O O Si O O O Si O O O Hf O Hf O O Hf O O O O O Hf Hf O O O O O O Hf O Hf O O O O Hf O O O O O O Hf Hf Hf Hf O O Hf O O O Hf Hf O O O Hf O O O Hf Hf Hf O Hf O O O Hf Hf O O Hf O O O O O Hf O O La O O Dy La Dy O O", "tags": "0100101101011100000011111000011001011101100101010000111000100011111111112112211222121222121121121111222111121211222221222121222221211211121121111111111111", "positions_angstrom": [[6.141, 8.973, 7.357], [0.051, 3.753, 12.027], [9.391, 1.949, 9.117], [10.166, 5.298, 6.311], [0.736, 7.821, 10.031], [6.963, 2.756, 8.47], [8.381, 3.164, 9.16], [0.289, 9.258, 13.848], [1.742, 6.793, 5.539], [4.234, 9.276, 10.697], [8.683, 5.002, 6.917], [8.784, 0.324, 11.183], [8.961, 3.478, 12.137], [2.611, 0.417, 12.783], [5.403, 3.307, 6.512], [3.148, 7.397, 7.716], [1.824, 9.548, 8.04], [3.17, 6.574, 6.311], [3.683, 3.306, 8.49], [4.172, 9.455, 9.106], [5.826, 9.227, 11.009], [8.846, 2.157, 12.978], [9.421, 6.258, 11.402], [3.638, 3.681, 10.073], [3.58, 7.842, 11.12], [0.199, 6.823, 6.062], [8.494, 9.266, 6.633], [4.538, 7.1, 5.583], [6.724, 8.22, 5.062], [5.02, 3.34, 10.783], [2.517, 3.715, 13.159], [7.877, 6.436, 6.696], [0.592, 8.653, 8.627], [2.2, 3.18, 10.599], [10.077, 9.801, 9.111], [9.019, 0.382, 9.609], [0.287, 7.11, 11.423], [6.325, 8.274, 12.235], [7.638, 0.006, 8.871], [6.772, 4.452, 14.17], [5.211, 8.603, 13.374], [3.407, 5.007, 6.563], [8.854, 4.558, 8.491], [3.358, 10.418, 11.414], [5.357, 8.448, 6.0], [7.945, 4.498, 12.958], [4.016, 9.436, 6.342], [1.579, 6.225, 11.817], [8.147, 7.855, 5.851], [7.968, 3.675, 6.232], [6.979, 1.038, 6.524], [7.304, 10.127, 7.345], [3.79, 4.478, 13.786], [3.157, 6.378, 11.567], [7.002, 0.475, 13.297], [4.506, 4.257, 7.478], [0.11, 7.644, 7.463], [5.345, 5.358, 8.392], [3.839, 5.951, 13.012], [3.329, 9.028, 7.791], [9.567, 7.525, 5.083], [6.842, 2.643, 6.86], [8.122, 3.574, 10.714], [9.669, 10.381, 13.633], [3.668, 1.042, 13.778], [8.486, 0.569, 12.776], [3.64, 5.344, 10.422], [1.774, 9.664, 13.396], [6.419, 6.712, 11.734], [1.529, 3.039, 12.05], [10.443, 8.008, 12.801], [1.418, 1.478, 12.384], [10.382, 3.916, 22.927], [3.329, 9.861, 17.361], [10.048, 7.821, 18.178], [10.38, 10.606, 21.401], [5.13, 9.488, 21.114], [6.793, 6.046, 14.449], [5.295, 6.833, 18.857], [5.13, 6.766, 20.915], [5.131, 4.236, 21.105], [6.878, 3.917, 22.924], [1.808, 3.156, 16.975], [8.63, 9.491, 21.108], [5.056, 1.801, 18.756], [6.88, 5.355, 21.395], [10.383, 6.722, 22.866], [10.378, 1.473, 22.878], [6.778, 0.339, 19.303], [1.629, 9.486, 21.11], [10.413, 5.562, 19.33], [3.387, 5.846, 19.142], [1.629, 8.014, 22.498], [5.18, 0.51, 17.134], [3.298, 4.371, 17.389], [8.631, 4.241, 21.112], [1.892, 8.618, 18.067], [1.574, 0.498, 17.15], [3.441, 0.457, 19.197], [8.533, 6.636, 13.207], [5.138, 1.515, 20.917], [8.63, 6.768, 20.912], [3.377, 9.162, 22.928], [6.473, 8.898, 15.81], [0.212, 8.93, 15.442], [8.627, 10.428, 17.374], [6.749, 4.265, 17.306], [1.63, 2.767, 22.503], [6.692, 9.548, 17.581], [5.13, 8.015, 22.501], [8.521, 5.31, 17.254], [3.551, 4.834, 15.329], [10.382, 5.353, 21.395], [3.381, 6.719, 22.87], [1.635, 6.763, 20.912], [10.378, 9.163, 22.925], [3.38, 10.6, 21.4], [0.074, 9.573, 17.318], [6.879, 6.723, 22.869], [6.88, 9.164, 22.927], [8.631, 1.521, 20.917], [1.514, 1.909, 18.617], [1.632, 4.234, 21.108], [6.833, 5.423, 19.276], [3.381, 3.914, 22.925], [3.381, 5.352, 21.395], [8.629, 8.018, 22.497], [5.132, 2.769, 22.499], [3.383, 1.472, 22.87], [8.686, 1.418, 18.82], [1.626, 1.514, 20.92], [5.288, 5.768, 17.174], [1.715, 5.805, 17.115], [6.88, 10.606, 21.402], [8.662, 6.522, 18.798], [4.739, 8.532, 18.078], [4.992, 3.205, 17.246], [8.631, 2.768, 22.504], [7.141, 7.886, 18.629], [10.446, 0.269, 19.254], [6.885, 1.474, 22.877], [3.278, 2.996, 19.021], [7.27, 3.624, 15.454], [1.444, 6.812, 18.753], [7.809, 8.464, 12.857], [5.33, 3.912, 13.633], [4.747, 7.259, 15.182], [10.112, 2.678, 18.303], [7.119, 2.719, 18.514], [6.163, 5.092, 10.325], [10.444, 4.533, 16.119], [5.374, 10.525, 14.558], [9.765, 5.902, 14.541], [3.664, 9.226, 15.58]]}, "notes_on_the_results": {"known_limit": "Where our DFT code holds a lanthanide's 4f shell in the core, it uses pslibrary's PAW files with an added f projector. That projector was set by agreement with VASP, so a repeat in VASP isn't wholly independent. "}, "run_times": ["melt and quench of 2 cells with the learned potential PET-MAD, 64 runs (154 atoms): 1,974 to 5,751 s each on 4 vCPUs (AMD EPYC, Intel Xeon).", "r²SCAN relaxation in our DFT code, 128 runs (154 atoms): 101 to 719 s each on 16 vCPUs (AMD EPYC, Intel Xeon).", "HSE06 single point in our DFT code, 4 runs (154 atoms): 476 to 935 s each on 16 vCPUs (AMD EPYC, Intel Xeon)."]}